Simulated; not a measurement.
{"material": "amorphous Ge₂₉As₁₄Sb₆Te₅₁", "family": "selector and phase-change alloys", "design": {"base": "Te", "second": "Sb", "second_percent": 6, "third": "Ge", "third_percent": 29, "fourth": "As", "fourth_percent": 14}, "nominal_atomic_percent": {"As": 14.0, "Ge": 29.0, "Sb": 6.0, "Te": 51.0}, "method": "One cell of this glass, which learned potentials quenched from the melt and DFT then relaxed. One cell's values scatter about the glass's. The melts were cooled under a load, which was chosen to bring six trial glasses near their measured densities. So fast a quench leaves more disorder than a real glass has, and the composition may really crystallise or unmix. The cells were relaxed in r²SCAN+rVV10 at one k-point, without spin, first by VASP and then more tightly by our DFT code, which moved this cell's atoms by up to 0.12 Å. The density, the neighbours, the spectrum and HSE06's levels are our DFT code's, of the cells as it left them. The moduli, the formation energy and any dielectric constant are VASP's, of the cells as VASP had left them. A cell counts as relaxed if no force is over 0.15 eV/Å. A learned potential proposes how the ions follow a strain or a field, and directions in which it slides are pinned. That can leave one cell's modulus a fifth too high. The moduli are Voigt's averages, an upper bound. Neighbours are counted within 0.4 Å of the sum of their covalent radii but not across four-membered rings, and their means are over the atoms. The mean bond length averages each kind of bond's median. The formation energy is from the elements' crystals and molecules, whose runs had their own cutoff and k-meshes, with no correction. The electrons' responses are plain r²SCAN's. The spectrum is our DFT code's, of independent electrons on a 2×2×2 mesh, with the empty bands raised by HSE06's shift. Tauc's line is fitted where α is 100,000 to 400,000 per cm. The index is at 1550 nm, from that spectrum alone. The index leaves out the defects' absorption, below the Tauc gap or under 0.25 eV in r²SCAN. A nearly gapless cell's index can be a fifth from the others'. In plain r²SCAN this cell's gap is 0.49 eV at Γ, but 0.39 eV on the spectrum's mesh, so a gap at Γ overstates its band gap.", "check_against_measurements": {"summary": "Against measurements on chalcogenide films and glasses, this method's mean error, and its root-mean-square error in a change, were: density 3% low and 4% (32 cases, and 1 with no value); Young's modulus 14% low and 20% (32 cases); index 7% high and 11% (18 cases); dielectric constant κ 4% high and 24% (8 cases, and 2 with no value); Tauc gap 22% low and 29% (27 cases). Over amorphous materials of all sorts, they were 1% high and 2% for 50 bond lengths, and 1% high and 13% for 53 coordination numbers. Between like materials the Tauc gap did no better than predicting no change. There were too few cases to judge dielectric constant κ. No formation energy or thermal conductivity was compared. The check didn't have our DFT code's relaxation, spectra and levels, so the errors with those are untested.", "properties": {"density": {"bar": "met", "least_change_taken_as_resolved": "10%"}, "Young's modulus": {"bar": "missed, with an error in a change of 20%, against a bar of 13% and 44% for predicting no change", "least_change_taken_as_resolved": "22%"}, "refractive index": {"bar": "missed, with an error in a change of 11%, against a bar of 3.5% and 22% for predicting no change", "least_change_taken_as_resolved": "13%"}, "mean bond length": {"bar": "missed, with an error in a change of 2.7% among films, against a bar of 2% and 22% for predicting no change", "least_change_taken_as_resolved": "4%"}, "mean coordination number": {"bar": "missed, with an error in a change of 13% (15% among films), against a bar of 10% and 69% for predicting no change", "least_change_taken_as_resolved": "17%"}}, "failed": {"Tauc gap, between like materials": "an error in a change of 29%, against a bar of 9% and 24% for predicting no change"}}, "atoms_in_the_cell": {"As": 14, "Ge": 29, "Sb": 6, "Te": 51}, "density_g_per_cm3": 5.394, "youngs_modulus_gpa": null, "mean_coordination": 2.84, "mean_bond_length_angstrom": 2.67, "formation_energy_ev_per_atom": 0.065, "refractive_index": 4.325, "tauc_gap_ev": 0.711, "bulk_modulus_gpa": null, "shear_modulus_gpa": null, "hse06_gap_between_levels_at_gamma_ev": 0.762, "failures": ["It gave no response to a field. The electrons didn't reach self-consistency."], "structure_from_the_learned_potential": {"cubic_cell_side_angstrom": 14.592, "positions_angstrom": {"As": [[7.865, 11.677, 4.038], [5.849, 3.956, 1.46], [12.359, 3.857, 3.395], [12.312, 6.84, 8.537], [4.209, 9.312, 3.431], [4.426, 8.952, 14.104], [4.635, 10.603, 1.349], [14.421, 6.635, 7.289], [7.881, 3.328, 0.248], [5.036, 5.025, 13.977], [11.066, 9.975, 10.614], [0.374, 9.647, 9.8], [2.098, 9.228, 11.541], [5.153, 7.053, 2.954]], "Ge": [[12.262, 13.87, 5.777], [7.257, 12.95, 10.932], [1.987, 2.245, 3.033], [5.659, 7.113, 0.523], [14.046, 10.907, 3.242], [1.567, 7.554, 8.729], [0.513, 11.12, 7.431], [2.954, 10.308, 7.542], [7.863, 4.312, 9.524], [7.395, 3.084, 5.522], [7.679, 9.626, 8.398], [11.137, 2.887, 11.345], [3.147, 12.932, 4.092], [12.963, 8.341, 10.407], [2.87, 6.466, 2.237], [1.87, 1.502, 9.905], [5.78, 1.29, 3.795], [14.155, 2.211, 4.065], [7.739, 13.344, 6.112], [3.705, 10.306, 9.923], [7.829, 1.89, 9.452], [0.089, 0.467, 12.971], [6.037, 10.249, 4.838], [13.544, 9.925, 13.793], [7.782, 14.451, 0.739], [9.088, 5.317, 0.934], [14.013, 13.159, 1.904], [4.666, 3.585, 7.893], [9.497, 11.863, 13.661]], "Sb": [[11.377, 3.341, 7.105], [2.611, 14.239, 13.304], [11.563, 1.909, 0.537], [11.486, 10.255, 6.889], [10.044, 8.089, 3.845], [13.763, 5.559, 1.877]], "Te": [[2.02, 11.013, 0.982], [2.535, 4.925, 0.108], [13.451, 7.39, 12.746], [14.164, 8.986, 6.005], [14.0, 0.817, 10.454], [12.964, 13.36, 14.02], [6.22, 1.343, 7.457], [10.343, 1.283, 9.219], [0.586, 12.631, 5.053], [8.256, 9.564, 2.12], [8.991, 11.874, 7.999], [2.065, 3.516, 8.254], [11.436, 11.309, 4.241], [10.189, 13.364, 11.582], [12.579, 12.471, 8.247], [9.305, 4.871, 11.553], [9.562, 1.098, 13.011], [3.295, 0.895, 5.06], [4.744, 11.919, 6.463], [6.2, 13.33, 2.778], [12.203, 5.55, 5.352], [6.659, 0.948, 11.552], [10.003, 12.988, 1.328], [3.148, 2.118, 12.084], [8.704, 5.588, 3.465], [8.827, 1.984, 2.299], [12.21, 7.963, 1.977], [10.834, 9.572, 13.273], [6.042, 9.312, 10.405], [1.151, 5.954, 4.02], [4.053, 12.805, 10.757], [3.593, 7.812, 7.105], [6.894, 11.929, 13.46], [11.379, 4.743, 14.416], [14.241, 2.681, 14.273], [9.707, 0.416, 5.557], [2.467, 6.67, 11.006], [12.505, 0.355, 3.077], [13.801, 1.529, 6.617], [5.036, 4.537, 5.516], [2.903, 14.067, 8.563], [14.095, 11.542, 11.693], [8.111, 7.458, 14.328], [7.193, 8.312, 6.179], [5.45, 5.109, 9.842], [9.344, 8.139, 9.772], [12.92, 4.405, 9.322], [1.981, 8.214, 0.352], [4.815, 1.583, 1.233], [1.781, 14.39, 1.722], [8.831, 5.023, 7.241]]}}, "structure_relaxed_by_dft": {"cubic_cell_side_angstrom": 14.736, "positions_angstrom": {"As": [[7.809, 11.801, 3.848], [5.841, 4.0, 1.617], [12.392, 3.917, 3.56], [12.661, 6.991, 8.615], [4.162, 9.42, 3.419], [4.353, 8.958, 14.229], [4.605, 10.661, 1.277], [0.032, 6.735, 7.378], [7.82, 3.355, 0.339], [4.968, 5.016, 14.272], [11.81, 10.539, 10.639], [0.734, 9.578, 9.849], [2.366, 9.316, 11.668], [5.048, 7.141, 3.003]], "Ge": [[12.182, 13.997, 5.854], [7.062, 12.956, 10.993], [2.018, 2.306, 3.329], [5.587, 7.159, 0.581], [14.21, 11.1, 3.271], [1.789, 7.542, 8.879], [0.769, 11.306, 7.892], [3.158, 10.256, 7.655], [7.903, 4.347, 9.646], [7.532, 3.299, 5.594], [7.879, 9.908, 8.286], [11.247, 3.013, 11.377], [3.08, 12.845, 4.154], [13.33, 8.523, 10.493], [2.754, 6.574, 2.321], [2.044, 1.361, 10.067], [5.838, 1.087, 3.852], [14.248, 2.3, 4.267], [7.652, 13.559, 5.884], [4.06, 10.238, 10.024], [7.915, 1.912, 9.586], [14.655, 0.372, 12.985], [6.047, 10.361, 4.758], [13.398, 10.008, 14.049], [7.955, 14.687, 0.687], [9.075, 5.353, 0.945], [14.051, 13.408, 2.019], [4.744, 3.518, 7.919], [9.536, 11.947, 13.764]], "Sb": [[11.472, 3.463, 7.239], [2.449, 14.494, 13.652], [11.809, 1.861, 0.373], [11.852, 9.916, 6.736], [10.072, 8.222, 3.81], [13.718, 5.565, 1.912]], "Te": [[1.993, 11.176, 0.965], [2.451, 4.977, 0.24], [13.571, 7.556, 12.85], [0.017, 9.187, 6.252], [14.349, 0.445, 10.373], [12.821, 13.782, 14.369], [6.44, 1.465, 7.442], [10.433, 1.337, 9.326], [0.587, 12.737, 5.153], [8.229, 9.65, 2.06], [8.879, 12.271, 7.82], [2.166, 3.201, 8.207], [11.646, 11.452, 4.308], [10.275, 13.579, 11.796], [12.636, 11.997, 8.421], [9.383, 4.987, 11.611], [9.713, 1.249, 13.137], [3.34, 0.655, 5.122], [4.727, 11.994, 6.375], [6.18, 13.418, 2.517], [12.26, 5.675, 5.473], [6.614, 0.881, 11.53], [10.042, 13.059, 1.33], [3.055, 2.199, 12.341], [8.796, 5.703, 3.485], [8.887, 1.972, 2.314], [12.415, 8.062, 2.143], [10.767, 9.665, 13.357], [6.488, 9.39, 10.441], [1.022, 6.042, 4.074], [4.138, 12.71, 11.131], [3.847, 7.756, 7.233], [6.927, 11.976, 13.571], [11.372, 4.891, 14.608], [14.143, 2.812, 13.751], [9.696, 0.494, 5.536], [2.509, 6.706, 11.247], [12.568, 0.389, 3.349], [13.813, 1.604, 6.777], [5.028, 4.482, 5.54], [3.451, 14.188, 8.901], [14.116, 11.557, 11.938], [8.042, 7.511, 14.496], [7.267, 8.504, 6.123], [5.426, 4.978, 9.948], [9.87, 8.644, 9.284], [13.043, 4.528, 9.438], [1.894, 8.364, 0.392], [4.776, 1.657, 1.385], [1.605, 0.038, 1.734], [8.823, 5.139, 7.359]]}}, "structure_as_vasp_had_left_it": {"cubic_cell_side_angstrom": 14.736, "positions_angstrom": {"As": [[7.819, 11.793, 3.858], [5.85, 3.994, 1.623], [12.397, 3.907, 3.566], [12.661, 6.996, 8.611], [4.168, 9.413, 3.436], [4.356, 8.956, 14.236], [4.636, 10.653, 1.29], [0.046, 6.761, 7.388], [7.827, 3.348, 0.335], [4.973, 5.007, 14.277], [11.701, 10.491, 10.616], [0.685, 9.677, 9.904], [2.335, 9.316, 11.705], [5.054, 7.131, 3.019]], "Ge": [[12.202, 13.981, 5.854], [7.035, 12.946, 10.987], [2.023, 2.319, 3.33], [5.59, 7.153, 0.591], [14.239, 11.088, 3.243], [1.779, 7.633, 8.884], [0.752, 11.35, 7.87], [3.143, 10.268, 7.661], [7.899, 4.344, 9.652], [7.541, 3.288, 5.583], [7.864, 9.938, 8.315], [11.251, 3.023, 11.389], [3.098, 12.853, 4.148], [13.308, 8.534, 10.492], [2.757, 6.571, 2.33], [2.033, 1.366, 10.051], [5.848, 1.098, 3.859], [14.256, 2.293, 4.274], [7.647, 13.569, 5.885], [4.026, 10.23, 10.046], [7.916, 1.907, 9.588], [14.666, 0.364, 12.974], [6.055, 10.359, 4.775], [13.399, 10.013, 14.039], [7.948, 14.677, 0.678], [9.084, 5.346, 0.947], [14.069, 13.402, 2.002], [4.74, 3.519, 7.914], [9.528, 11.941, 13.748]], "Sb": [[11.473, 3.458, 7.251], [2.469, 14.488, 13.64], [11.805, 1.843, 0.372], [11.884, 9.902, 6.689], [10.094, 8.212, 3.813], [13.743, 5.543, 1.916]], "Te": [[2.028, 11.203, 0.972], [2.452, 4.966, 0.25], [13.569, 7.558, 12.846], [0.034, 9.2, 6.234], [14.339, 0.443, 10.361], [12.829, 13.761, 14.35], [6.438, 1.46, 7.441], [10.44, 1.335, 9.331], [0.593, 12.738, 5.142], [8.234, 9.639, 2.062], [8.85, 12.315, 7.868], [2.157, 3.201, 8.185], [11.66, 11.437, 4.275], [10.276, 13.566, 11.774], [12.608, 11.983, 8.41], [9.373, 4.994, 11.622], [9.701, 1.238, 13.13], [3.346, 0.666, 5.129], [4.734, 12.004, 6.383], [6.181, 13.413, 2.532], [12.267, 5.673, 5.479], [6.604, 0.876, 11.526], [10.045, 13.048, 1.315], [3.051, 2.206, 12.325], [8.802, 5.693, 3.49], [8.899, 1.963, 2.314], [12.432, 8.045, 2.127], [10.759, 9.649, 13.346], [6.46, 9.382, 10.463], [1.028, 6.035, 4.09], [4.11, 12.715, 11.133], [3.823, 7.774, 7.187], [6.914, 11.985, 13.581], [11.383, 4.87, 14.611], [14.148, 2.803, 13.749], [9.713, 0.493, 5.545], [2.492, 6.721, 11.233], [12.579, 0.382, 3.334], [13.814, 1.581, 6.784], [5.037, 4.485, 5.532], [3.435, 14.182, 8.884], [14.121, 11.564, 11.926], [8.048, 7.513, 14.5], [7.297, 8.516, 6.148], [5.419, 4.982, 9.947], [9.861, 8.642, 9.301], [13.053, 4.533, 9.45], [1.896, 8.374, 0.409], [4.783, 1.65, 1.384], [1.619, 0.045, 1.726], [8.837, 5.135, 7.365]]}}, "notes_on_the_results": {"why_null": "Values of youngs_modulus_gpa, bulk_modulus_gpa and shear_modulus_gpa that aren't known to be sound are left out."}, "run_times": ["melt and quench on a learned NEP in LAMMPS, and an anneal on PET-MAD-S 1.6, 6 runs (100 atoms): 1,008 to 1,131 s each on 4 vCPUs (AMD EPYC).", "r²SCAN+rVV10 relaxation in our DFT code, 6 runs (100 atoms): 56 to 202 s each on 8 vCPUs (AMD EPYC).", "r²SCAN optical spectrum and HSE06 levels in our DFT code, 6 runs (100 atoms): 120 to 212 s each on 16 vCPUs (AMD EPYC, Intel Xeon)."]}